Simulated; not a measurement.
{"formula": "La3AlTiS7", "space_group": "P6_3", "property": "effective masses", "method": {"name": "r²SCAN without spin–orbit coupling or phonons, as the bare bands' conductivity masses, averaged over each edge's carriers at 300 K", "program": "The DFT code and BoltzTraP2 26.3.1", "known_error": "We have no test on magnets, whose masses depend strongly on the functional."}, "notes": ["A carrier's mass is the harmonic mean over directions.", "The distance to the next band is the least at one k-point, among the states within 0.1 eV of the edge.", "A density-of-states mass is that of one band with both spins which would hold as many carriers.", "The moments are held in their order, which a real crystal may have lost at 300 K. Another order, even of nearly the same energy, can halve or double a heavy mass.", "Values are capped at 50 mₑ. A heavier mass is only rough, and the interpolation's noise can make it far too light.", "Coordinates of k are in the reciprocal axes of the conventional cell.", "The remaining notes are on the crystal's structure and ground state.", "r²SCAN can choose the wrong magnetic order, or give one to a crystal that really has none."], "caution": "Some of these results are doubtful; see the notes after them.", "structure": {"cell": {"a": 10.115, "c": 6.29}, "sites": [["La", "6c", 0.1485, 0.3773, 0], ["Al", "2b", "1/3", "2/3", 0.424], ["Ti", "2a", 0, 0, 0.324], ["S", "2b", "1/3", "2/3", 0.7794], ["S", "6c", 0.0921, 0.2276, 0.5766], ["S", "6c", 0.0994, 0.5765, 0.2812]], "relaxed_in": "r²SCAN", "starting_structure": "a calculated one from the Materials Project"}, "values": {"electron_mass_mₑ": 1.5, "electron_masses_by_direction_mₑ": {"in the ab plane": "over 50", "along c": 0.51}, "electron_density_of_states_mass_mₑ": 4.5, "effective_density_of_conduction_states_at_300_K_per_cm3": 2.4e+20, "conduction_bottom_at": "near k = (0.02, 0.02, 0.34)", "distance_to_the_next_conduction_band_of_its_spin_eV": 0.47, "distance_to_the_conduction_bottom_of_the_other_spin_eV": 0.26, "hole_mass_mₑ": 1.9, "hole_masses_by_direction_mₑ": {"in the ab plane": 36, "along c": 0.67}, "hole_density_of_states_mass_mₑ": 4.7, "effective_density_of_valence_states_at_300_K_per_cm3": 2.6e+20, "valence_top_at": "near k = (0.49, 0, 0.41)", "distance_to_the_next_valence_band_of_its_spin_eV": 0.0, "distance_to_the_valence_top_of_the_other_spin_eV": 1.88}, "ground_state": {"method": "r²SCAN", "program": "dft", "energy_above_hull_meV_per_atom": 0, "magnetic_order": "ferromagnetic", "kind_of_order_is_decided_in_this_method": false}, "notes_on_the_results": {"notes": ["Electrons, whose edge lies at a point near k = (0.02, 0.02, 0.34): 74 mₑ in the ab plane and 0.51 along c, with a harmonic mean of 1.50. Their density-of-states mass, that of one band with both spins which would hold as many carriers as all their valleys do, is 4.49 mₑ. At the edge's own wavevector, the next band of its spin lies 0.83 eV higher. Among the states within 0.1 eV of the edge, that vertical distance falls to about 0.47 eV. The other spin's edge lies about 0.26 eV higher.", "HSE06 puts the conduction bottom near k = (0.5, 0, 0.17), so the electrons' masses may differ from these.", "The gap of these bands, 0.22 eV, is well under HSE06's, 1.25, but HSE06 can overstate the gaps of such compounds, so either may be the nearer.", "The real crystal may be a metal, without these band edges.", "The remaining notes are on the crystal's structure and ground state.", "The crystal's relaxation moved far from the starting structure.", "The magnetic order is undecided, since the lowest states are too close to rank with confidence.", "A distortion to a lower symmetry strains the crystal by up to 0.5% and shifts atoms by up to 0.05 Å, which is averaged out in the structure that is given.", "Calculated moments can open a gap as narrow as this crystal's in one that is really a metal, as r²SCAN's do in TaSe₂, though a real gap may also be wider."]}, "run_times": {"this_property": ["r²SCAN single point with band energies, 7 runs (24 atoms, 80 k-points, spin-polarised): from 48 s (bands at 36 k-points) to 5.3 min (bands at 320 k-points) on 16 vCPUs (AMD EPYC), summing to 22 min.", "BoltzTraP2, band interpolation and Boltzmann transport (24 atoms, 7 bands, 738 irreducible k-points): 23 s on 4 vCPUs (AMD EPYC).", "Together these used 6.0 vCPU-hours."]}}